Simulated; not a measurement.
{"formula": "Sr2MgPuO6", "space_group": "P2_1/c", "property": "relaxed structure and formation energy", "method": {"name": "r²SCAN+U (U = 1 eV on Pu)", "program": "dft", "known_error": "On 18 oxides and halides of Np and Pu in our tests, each left out of the fit of its elements' energies, it missed measured formation enthalpies by 0.04 eV per atom on average, but, partly against estimated enthalpies, it put some halides 0.05 to 0.27 too low."}, "notes": ["A learned potential took the relaxation's first steps, and DFT finished it. No distortion of lower symmetry was looked for, except any that an order of spins or orbitals brings, so the crystal may be unstable against one.", "The values with spin–orbit coupling rest on a further run, with no atom moved and the spins started along c. All the others leave it out.", "The hull is built from a list of measured and predicted phases of these elements, in the same method. Most of those were relaxed by a learned potential and then loosely by DFT, which in a few left the potential's cell as it was.", "The energies of the metals with a U, and of O₂, F₂ and Cl₂, each have a shift that is fitted to measured formation enthalpies.", "The density takes Pu's mass number as 244.", "A label such as O1 counts that element's sites, in the structure's order.", "The formation energy is relative to fcc Sr (ferromagnetic in r²SCAN, unlike the real metal; the moments lower that metal by about 8 meV per Sr atom), hcp Mg, Pu's fitted energy and O₂'s fitted energy.", "Our list of phases has no other structure of this formula, so none was compared.", "The moments on plutonium are the spins alone, without the orbital moment, which opposes the spin and is usually as large or larger. The real moments on plutonium, and their order, may be quite different, or they may vanish.", "Plutonium has no stable isotope, so this crystal is radioactive.", "The formation energy isn't corrected for spin–orbit coupling.", "In our tests on NpO₂ and PuO₂, the gap in r²SCAN+U was 0.9 to 1.4 eV too narrow (against the measured gaps in McCleskey et al., J. Appl. Phys. 113, 013515, 2013).", "r²SCAN+U can choose the wrong magnetic order, or give one to a crystal that really has none."], "caution": "Some of these results are doubtful; see the notes after them.", "values": {"formation_energy_eV_per_atom": -3.047, "energy_above_hull_meV_per_atom": 17, "band_gap_eV": 1.13, "gap_is_direct": true, "least_direct_gap_eV": 1.13, "density_g_per_cm3": 6.61, "volume_Å3_per_atom": 13.56, "magnetic_order": "ferromagnetic", "kind_of_order_is_decided_in_this_method": false, "net_moment_μB_per_formula_unit": 2.0, "band_gap_with_spin_orbit_eV": 1.96, "dimensions_of_bonding": 3, "is_polar": false, "nearest_neighbours_Å": {"Pu–O": 2.06, "Mg–O": 2.1, "Sr–O": 2.52}, "neighbours": {"Sr": "10 O at 2.52 to 3.28 Å [2 more O at 3.40 Å]", "Mg": "6 O at 2.10 Å [MgO₆ octahedron]", "Pu": "6 O at 2.06 Å [PuO₆ octahedron]", "O1": "1 Pu at 2.06 Å, 1 Mg at 2.10 Å and 3 Sr (1 at 2.54, 1 at 2.81 and 1 at 2.85 Å)", "O2": "1 Pu at 2.06 Å, 1 Mg at 2.10 Å and 3 Sr (1 at 2.56, 1 at 2.77 and 1 at 2.87 Å)", "O3": "1 Pu at 2.06 Å, 1 Mg at 2.10 Å and 4 Sr (2 at 2.52 to 2.65 and 2 at 3.19 to 3.28 Å)"}, "shortest_distances_of_other_pairs_Å": {"Sr–Mg": 3.38, "Sr–Pu": 3.39}, "lowest_mixture_of_other_formulas": [{"formula": "Sr2PuO5", "space_group": "P2_1/c", "share_of_atoms": 0.8, "formation_energy_eV_per_atom": -3.068, "structure_is_by_analogy": true}, {"formula": "MgO", "space_group": "Fm-3m", "share_of_atoms": 0.2, "formation_energy_eV_per_atom": -3.047, "structure_is_from": "the Materials Project"}], "energy_above_that_mixture_meV_per_atom": 17}, "structure": {"cell": {"a": 5.773, "b": 5.771, "c": 10, "beta": 125.51}, "sites": [["Sr", "4e", 0.2439, 0.0307, 0.7491], ["Mg", "2a", 0, 0, 0], ["Pu", "2d", 0.5, 0, 0.5], ["O", "4e", 0.1817, 0.2122, 0.4645], ["O", "4e", 0.2485, 0.718, 0.4624], ["O", "4e", 0.324, 0.0159, 0.2528]], "relaxed_in": "r²SCAN+U (U = 1 eV on Pu)", "before_relaxation": {"source": "a calculated one from the Alexandria database", "space_group": "P2_1/c", "cell": {"a": 5.81, "b": 5.84, "c": 10.053, "beta": 125.23}, "sites": [["Sr", "4e", 0.2426, 0.0315, 0.7489], ["Mg", "2a", 0, 0, 0], ["Pu", "2d", 0.5, 0, 0.5], ["O", "4e", 0.1823, 0.212, 0.4637], ["O", "4e", 0.2495, 0.7186, 0.4611], ["O", "4e", 0.3248, 0.0175, 0.253]]}}, "notes_on_the_results": {"notes": ["The lowest orders that were compared lie within 1 meV per magnetic atom of each other, so in this method the crystal would order only below about 10 K, if at all, unless other pairs of spins couple more strongly.", "Through its 10 O, Sr shares faces with 2 Sr, 2 Mg and 2 Pu, edges with 4 Sr, 2 Mg and 2 Pu, and corners with 8 Sr. Through its 6 O, Mg shares faces with 4 Sr, edges with 4 Sr, and corners with 6 Pu. Through its 6 O, Pu shares faces with 4 Sr, edges with 4 Sr, and corners with 6 Mg.", "The magnetic order is undecided, since the lowest states are too close to rank with confidence.", "The gap depends on the order: in r²SCAN+U and on the same k-points, another state, with opposed spins and no net moment, has a gap that is 0.20 eV wider.", "Occupations of the f shells' natural orbitals, out of 1 for each spin, with U = 1 eV on Pu: Pu, majority 0.99, 0.98, 0.47, 0.46, 0.34, 0.19 × 2 and minority 0.28, 0.27 × 2, 0.15 × 2, 0.10, 0.00. These 5f orbitals are found without spin–orbit coupling, which would mix them, so the real states are combinations of them.", "The electrons with a U may settle in several states, and this is the lowest that a search found in this cell.", "The band gap is direct, at the zone-boundary point k = (0.5, 0, −1). Both edges of the gap belong to the majority spin. Here k is in the reciprocal axes of the conventional cell.", "Spin–orbit coupling takes its largest spin moment from 2.09 to 0.04 μB.", "A run with spin–orbit coupling can settle in several states, so it was started both afresh and from the saved density of a run without the coupling. A further start, from very small moments on Pu, ended 89 meV per Pu atom below the lower of those, which had a gap of 1.05 eV. So that further start gives the values with the coupling. In the state that is given, Pu's spin density nearly cancels within the atom, so its moment may exist only without the coupling. These starts can't rule out a still lower state. Each run that read the density was on the DFT code, and its time includes a repeat of the run that saved it."]}, "run_times": {"relaxation_and_ground_state": ["The learned potential PET-OMat, first guess at the structure, which DFT may not use (20 atoms): 6 s on 4 vCPUs (AMD EPYC).", "r²SCAN+U single point, 8 runs (20 atoms): from 22 s (36 k-points, light settings) to 2.3 min (36 k-points, spin-polarised) on 4 vCPUs (Intel Xeon), summing to 8.0 min.", "r²SCAN+U single point, 11 runs (spin-polarised): from 19 s (20 atoms, 36 k-points, light settings) to 7.6 min (40 atoms, 96 k-points) on 16 vCPUs (Intel Xeon), summing to 15 min.", "r²SCAN+U search for the lowest filling of the orbitals, 2 runs (20 atoms, 8 k-points, spin-polarised, light settings): 28 to 46 s each on 4 vCPUs (Intel Xeon).", "r²SCAN+U relaxation (20 atoms, 36 k-points, spin-polarised, 9 steps): 2.5 min on 16 vCPUs (Intel Xeon).", "r²SCAN+U single point with band energies, 4 runs (20 atoms, spin-polarised): from 24 s (24 k-points, bands at 16 k-points) to 2.3 min (192 k-points, bands at 96 k-points) on 16 vCPUs (Intel Xeon), summing to 4.6 min.", "r²SCAN+U+SOC single point with band energies, 2 runs (20 atoms, 24 k-points): 1.9 min (bands at 16 k-points) and 15 min (with a search for the band edges over many further k-points) on 16 vCPUs (Intel Xeon).", "r²SCAN+U+SOC single point with band energies, 2 runs (20 atoms, 24 k-points, bands at 16 k-points): 13 to 16 min each on 4 vCPUs (Intel Xeon).", "Together these used 13 vCPU-hours."]}}